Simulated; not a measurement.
{"molecule": "(SiH2O)3", "what": "The cross section and rate for the ionisation of cyclotrisiloxane by electrons, with its polarisability, in the gas", "formula": "H6O3Si3", "smiles": "O1[SiH2]O[SiH2]O[SiH2]1", "about": "Each species is calculated as one molecule in vacuum, in its lowest form found. Molecules are chosen to fill series, and some have never been made.", "series": ["The ions of siloxanes, in the gas"], "method": {"structure": "The lowest form found of the neutral, a singlet, from starts that the learned potential OrbMol-v2 proposed. It was relaxed in ωB97X-D3(BJ), in PySCF.", "cross_section": "The binary-encounter-Bethe (BEB) model of Kim and Rudd (Phys. Rev. A 50, 3954), a formula with no fitted constant, on the binding and kinetic energies of Hartree–Fock orbitals from PySCF 2.15.1. Those are in def2-TZVP. The level with the largest share (98%) of the orbital that ωB97X-D3(BJ)'s ion lacks is moved to ωB97M-V's vertical ionisation energy, as is any that lies above that, and the others keep Hartree–Fock's energies, which are often too deep. The rates depend strongly on those levels, so they're rougher than the peak. It's the total over all the ions that a collision gives, but leaves out excitation followed by autoionisation. Orbitals of like energies are listed together. Atoms beyond Ne have that basis uncontracted, and SBKJC core potentials, after Huo and Kim (Chem. Phys. Lett. 319, 576). Ionisation from those cores is left out.", "on_G₀W₀'s_levels": "The same sum, on ωB97X-D3(BJ)'s orbitals in that basis, with their binding energies from PySCF's G₀W₀ (density-fitted, by analytic continuation), and with no level moved. Each estimates a band of the photoelectron spectrum, without spin–orbit coupling, though beyond about 20 eV a real band often breaks up into satellites. Levels that DFT puts deeper than 40 eV only keep DFT's energies, and are marked so. A level's make-up is Löwdin's, in the free atoms' orbitals.", "dipole_and_polarisability": "ωB97M-V without its VV10 term, in PySCF, with all electrons in x2c-TZVPPall and diffuse functions. The polarisability is the electronic part alone, from the dipole in small static fields."}, "checks_against_measurements": ["On 13 measured peak cross sections of main-group molecules (etchants, CO2 and halides of Si, Ga, Ge and Sn), BEB on Hartree–Fock's levels is off by a mean of 1.54 Å² (20.6%), and it misses the limits that were set beforehand (20% in values, 50% in their differences, and 85% of those with the right sign). Its mean signed error is -9.8%, and its largest is 3.71 Å². Its differences between related molecules are 38% off, and 10 of the 11 that are clearly not zero have the right sign. On those 13, BEB on G₀W₀'s levels is off by 22.7%, and misses the limits too. On 7 more (alcohols, oxides of nitrogen and C2H2), which are too few to judge, the two are off by 12.5% and 20.6%, or 16.1% and 19.5% with a rough value for SiMe4.", "The rates, and the cross sections away from the peak, aren't checked.", "On 240 measured photoelectron bands up to 20 eV, of 50 small closed-shell molecules with no metal (matched in order), G₀W₀ is off by a mean of 0.24 eV (1.6%) and at most 1.0 eV, which passes the limit of 3% that was set beforehand. On 58 measured first bands of closed shells, many with heavy atoms, G₀W₀ is off by a mean of 0.15 eV (1.3%) and at most 0.5 eV, which passes the limit of 3% that was set beforehand. Radicals' aren't checked.", "On 16 measured polarisabilities (of hydrides, halides, three metallocenes and OsO4), ωB97M-V is off by a mean of 0.31 Å³ (3.6%), which passes the limit of 6% that was set beforehand, as do its trends. Its mean signed error is -2.2%, and its largest is 0.93 Å³. Its differences between related molecules are 11% off, and 23 of the 23 that are clearly not zero have the right sign."], "vertical_ionisation_energy_eV": {"ωB97M-V": 10.79, "PBE0-D3(BJ)": 10.2, "r²SCAN-D4": 9.83, "B2GP-PLYP-D3(BJ)": 10.68, "CCSD(T)": 11.05}, "Hartree–Fock_orbitals_[binding_eV,kinetic_eV,electrons]": [[11.9, 30.8, 2, "moved to the ionisation energy"], [12.8, 28.1, 4], [14.3, 55.7, 4], [15.3, 34.0, 4], [15.5, 44.8, 4], [17.0, 14.7, 2], [17.1, 37.5, 2], [17.7, 50.6, 2], [18.5, 53.3, 2], [21.6, 34.2, 4], [36.3, 73.3, 4], [37.5, 65.7, 2], [559.6, 794.3, 6]], "BEB_cross_section_Å²": {"12 eV": 0.136, "15 eV": 0.872, "20 eV": 3.52, "30 eV": 8.07, "50 eV": 12.0, "70 eV": 13.0, "100 eV": 12.9, "200 eV": 10.5, "500 eV": 6.3, "1000 eV": 3.85}, "its_peak": {"eV": 81, "Å²": 13.1}, "BEB_rate_coefficient_for_Maxwellian_electrons_m³_per_s": {"kT = 2 eV": {"value": 1.4e-16, "with_the_methods'_highest_and_lowest_ionisation_energies": [1.3e-16, 2e-16]}, "kT = 3 eV": {"value": 1.5e-15, "with_the_methods'_highest_and_lowest_ionisation_energies": [1.4e-15, 1.8e-15]}, "kT = 5 eV": {"value": 1.2e-14, "with_the_methods'_highest_and_lowest_ionisation_energies": [1.2e-14, 1.4e-14]}, "kT = 10 eV": {"value": 7.7e-14, "with_the_methods'_highest_and_lowest_ionisation_energies": [7.6e-14, 8.1e-14]}}, "on_G₀W₀'s_levels": {"G₀W₀_levels_[binding_eV,kinetic_eV,electrons,make-up]": [[11.3, 34.1, 2, "58% H 1s, 33% O 2p"], [12.1, 35.3, 4, "43% H 1s, 40% O 2p"], [12.8, 61.4, 4, "90% O 2p"], [14.2, 38.5, 4, "56% O 2p, 24% Si 3p"], [14.3, 32.2, 4, "34% H 1s, 34% O 2p"], [15.6, 34.2, 2, "53% O 2p, 32% Si 3p"], [15.8, 49.0, 2, "80% O 2p"], [16.2, 17.6, 2, "51% H 1s, 31% Si 3s"], [16.9, 53.9, 2, "84% O 2p"], [19.8, 32.5, 4, "53% O 2p, 29% Si 3s"], [30.9, 74.1, 4, "78% O 2s"], [32.0, 64.8, 2, "69% O 2s"], [523.2, 793.8, 6, "100% O 1s", "DFT's"]], "BEB_cross_section_Å²": {"12 eV": 0.0678, "15 eV": 1.2, "20 eV": 4.44, "30 eV": 9.43, "50 eV": 13.6, "70 eV": 14.6, "100 eV": 14.4, "200 eV": 11.7, "500 eV": 6.93, "1000 eV": 4.22}, "its_peak": {"eV": 78, "Å²": 14.7}, "BEB_rate_coefficient_for_Maxwellian_electrons_m³_per_s": {"kT = 2 eV": 1.7e-16, "kT = 3 eV": 1.9e-15, "kT = 5 eV": 1.5e-14, "kT = 10 eV": 9.1e-14}, "agreement": "Its first level, at 11.28 eV, is 5% above ωB97M-V's vertical ionisation energy. Its peak is 12% above that on Hartree–Fock's levels, and its rate at kT = 3 eV is 25% above theirs."}, "in_ωB97M-V": {"dipole_moment_D": 0.01, "mean_polarisability_Å³": 11.3}, "atoms_in_ωB97X-D3(BJ)_Å": "O 0.000 0.000 0.000; Si 1.006 1.209 0.468; O 0.177 2.623 0.393; Si -1.364 2.965 -0.056; O -2.106 1.557 -0.455; Si -1.568 0.008 -0.483; H 2.160 1.268 -0.452; H 1.442 0.972 1.859; H -2.076 3.590 1.077; H -1.344 3.857 -1.234; H -2.372 -0.806 0.451; H -1.657 -0.516 -1.862", "run_times": ["ωB97X-D3(BJ) relaxations of a neutral species, with its vibrations, and its single points in four functionals and with spin–orbit coupling, and its ions at that structure, its Hartree–Fock orbitals and its dipole in small fields, in PySCF (12 atoms): 629 s on 8 vCPUs (AMD EPYC).", "ωB97X-D3(BJ) single points of a neutral and its cation, with the neutral's Hartree–Fock orbitals and G0W0 levels, in PySCF (12 atoms): 92 s on 4 vCPUs (AMD EPYC)."]}